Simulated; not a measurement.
{"formula": "Ga3AlN4", "space_group": "P-43m", "property": "point defect", "of": {"defect": "N on Al's site"}, "method": {"name": "HSE06 supercell at one k-point, with the atoms held where r²SCAN left them after a search in PBEsol, and corrected for its size", "program": "VASP 6.6.1, with our DFT code for the band gap and the permittivities, and pydefect 0.10.1 for the correction", "known_error": "This sort of defect wasn't checked systematically, but donors' levels deeper than 0.1 eV were 0.3 eV from measured ones on average, and anion vacancies' 0.5 eV."}, "notes": ["Only the nearest neighbours are listed, so longer bonds may be left out.", "The remaining notes are on the crystal's structure and ground state.", "The gap in r²SCAN is typically 20 to 30% too narrow, by our tests."], "caution": "Some of these results are doubtful; see the notes after them.", "structure": {"cell": {"a": 4.466}, "sites": [["Ga", "3c", 0, 0.5, 0.5], ["Al", "1a", 0, 0, 0], ["N", "4e", 0.2447, 0.2447, 0.2447]], "relaxed_in": "r²SCAN", "starting_structure": "a calculated one from the Open Quantum Materials Database"}, "values": {"host_band_gap_eV": 3.63, "stable_charges": null, "transition_levels": [{"charges": "+2/+1", "above_valence_band_eV": 1.06, "below_conduction_band_eV": 2.57}, {"charges": "+1/0", "above_valence_band_eV": 2.24, "below_conduction_band_eV": 1.39}, {"charges": "0/-1", "above_valence_band_eV": 2.54, "below_conduction_band_eV": 1.09}]}, "ground_state": {"method": "r²SCAN", "program": "our DFT code", "energy_above_hull_meV_per_atom": 12, "magnetic_order": "none"}, "notes_on_the_results": {"notes": ["Charges from +2 to −2 were calculated, in a supercell of 72 atoms whose images lie 10.0 Å apart. There, at one mean-value k-point, away from Γ, VASP relaxed 16 defect structures with PBEsol, and then, with r²SCAN, the best at each charge that the defect held. A relaxation stops, often at its first step in the second functional, once it is predicted to gain under 4 meV more in the first or 8 meV in the second, and that gain is counted. One that runs out of steps may have up to 50 meV left. The size correction (after Kumagai and Oba) uses a static permittivity of 9.4.", "VASP then ran HSE06 on five of the defect's structures and on the perfect cell, with the atoms held. Those are the states that were stable in r²SCAN or might become so, and the hybrid hasn't tested any other charge. The valence-band top is the perfect cell's highest level, moved by r²SCAN's step from its k-point to the true top, and the gap of 3.6 eV is HSE06's by our DFT code.", "The study in r²SCAN has these doubts. A separate search, for the crystal's doping limits, found this defect lower, with a formation energy at the valence-band top of 5.59 eV at a charge of +3. So which charges are stable isn't settled, nor is any level or energy that this undercuts. The hybrid ran only on its structures, so a level beside a charge of +3 isn't settled here either.", "As the Fermi level rises through the gap, the defect's charge seems to go from +2 to +1, then 0, then −1. (+2/+1) lies 1.06 eV above the valence-band top and 2.57 eV below the conduction-band bottom. (+1/0) lies 2.24 eV above the valence-band top and 1.39 eV below the conduction-band bottom. (0/−1) lies 2.54 eV above the valence-band top and 1.09 eV below the conduction-band bottom.", "Counting from the valence-band top, the study from r²SCAN's energies, in the same gap, has (+2/+1) at 0.96 eV; (+1/0) at 2.30 eV; (0/−1) at 2.44 eV.", "At a charge of +2, it has 4 N at 1.56 Å, where Al had 4 N at 1.89 Å. At a charge of +1, with one unpaired electron and 81% of the atoms' spin on two N, it has 3 N at 1.49 Å, where Al had 4 N at 1.89 Å (of which 1 N is now 2.39 Å away), and lies 0.3 Å off the site. At a charge of 0, it has 3 N at 1.54 Å, where Al had 4 N at 1.89 Å (of which 1 N is now 2.95 Å away), and lies 0.9 Å off the site. At a charge of −1, with one unpaired electron and 66% of the atoms' spin on one N, it has 2 N at 1.48 Å, where Al had 4 N at 1.89 Å (of which 2 N are now 2.41 to 2.99 Å away), and lies 1.0 Å off the site.", "HSE06 often makes so wide a gap too narrow, by a few tenths of an eV or, in the widest, by over 2 eV, so levels may lie further from one edge or both than is given, and one just inside the true gap may be missed.", "The remaining notes are on the crystal's structure and ground state.", "Another structure of this formula, one from the Materials Project in space group Pm, lies 8 meV per atom below the crystal."]}, "run_times": {"this_property": ["Our DFT code, r²SCAN single point (8 atoms, 5×5×5 k-mesh): 5 s on 4 vCPUs (AMD EPYC).", "Our DFT code, HSE06 single point (8 atoms, 5×5×5 k-mesh): 6 s on 16 vCPUs (AMD EPYC).", "Our DFT code, r²SCAN single point with band energies (8 atoms, 256 k-points, bands at 4 k-points): 6 s on 4 vCPUs (AMD EPYC).", "Our DFT code, r²SCAN DFPT Γ-point phonons, permittivity and Born charges with their ground state (8 atoms, 256 k-points, further k-points of its own for the field's response): 11 s on 16 vCPUs (AMD EPYC).", "pydefect, finite-size charge corrections, 20 runs: 2 to 3 s each on 4 vCPUs (AMD EPYC), summing to 46 s.", "Its runs, timed or not, include those on the perfect crystal, and the semilocal search for the defect's structures."]}}